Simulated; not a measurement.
{"formula": "Fr2RbTaPo4", "space_group": "I-42m", "property": "refractive index and optical absorption", "method": {"name": "r²SCAN+rVV10 by independent particles, moved to HSE06's gap, without excitons, local fields, phonons or spin–orbit coupling", "program": "dft", "known_error": "In our tests on 54 crystals with direct gaps over 1.2 eV, it missed the refractive index measured below the gap by 3% on average, while Abbe numbers were about a quarter too high, and absorption near the edge was often only half the measured."}, "notes": ["If p, d or f levels of Po form a band edge, spin–orbit coupling mixes them, which can brighten a weak or forbidden transition, though not one that parity forbids, and can shrink the spread between polarisations.", "The onsets share the error of HSE06's gap. We have no test against measurement on compounds of Po or At, and in our tests on 56 of Tl, Pb or Bi, HSE06 without spin–orbit coupling missed the measured gap by 0.5 eV on average, and was usually too wide.", "Coordinates of k are in the reciprocal axes of the conventional cell.", "The remaining notes are on the crystal's structure and ground state.", "One compound that might be among its lowest competing phases, Ta₂₁Po₁₃ (structure by analogy, space group P6mm, with 136 atoms in its primitive cell), went uncalculated, so the energy above the hull may be too low.", "Nearly all the compounds of Fr and Po from which the hull is built are copies of like elements' compounds, so a missing competing phase is likelier than usual.", "Without spin–orbit coupling, the gap in r²SCAN+rVV10 of a compound of Pb, Bi or Po can be far wider than the real one, as it is in PbTe and Bi₂Te₃.", "With spin–orbit coupling a gap in r²SCAN+rVV10 is usually too narrow, so it needn't be nearer the real one than the gap without."], "caution": "Some of these results are doubtful; see the notes after them.", "structure": {"cell": {"a": 9.407, "c": 8.834}, "sites": [["Fr", "4c", 0, 0.5, 0], ["Rb", "2a", 0, 0, 0], ["Ta", "2b", 0, 0, 0.5], ["Po", "8i", 0.1665, 0.1665, 0.3232]], "relaxed_in": "r²SCAN+rVV10", "starting_structure": "a guess, made by putting other elements into another crystal's structure, with its cell estimated from like compounds, by learned potentials and a fit to DFT's volumes"}, "values": {"refractive_index_at_long_wavelengths": 2.4, "electronic_permittivity": 5.74, "refractive_index_at_589_nm": 2.9, "refractive_index_at_589_nm_by_polarisation": {"across c": 2.9, "along c": 2.91}, "birefringence_at_long_wavelengths": 0.027, "birefringence_at_589_nm": 0.009, "abbe_number": null, "onset_of_direct_absorption_at_1_per_μm_eV": 1.85, "onset_above_band_gap_eV": 0.02, "onset_of_direct_absorption_at_10_per_μm_eV": 2.32, "direct_absorption_at_589_nm_per_μm": 6.4, "efficiency_of_an_ideal_solar_cell_0.5_μm_thick_by_direct_absorption_percent": 25.6}, "ground_state": {"method": "r²SCAN+rVV10", "program": "dft", "energy_above_hull_meV_per_atom": 27, "magnetic_order": "none"}, "notes_on_the_results": {"notes": ["Every transition is moved up by 0.39 eV, which makes the least direct gap 1.83 eV, as in HSE06. That is also its band gap.", "The transition across r²SCAN+rVV10's least direct gap, at the zone-boundary point k = (1, 0, 0), is weak: its Kane energy 2|p|²/m is 0.72 eV, as a mean over polarisations (1.1 across c and 0.00 along c). Several states lie at each end, and the Kane energy is summed over those at one end. The first transition at that point whose mean Kane energy is 1 eV or more lies 1.10 eV higher.", "Some polarisation reaches 1 per μm at 1.84 eV, and at 1.96 eV all of them do, a spread of 0.12 eV. By axis, it is first reached at 1.84 eV across c and 1.96 eV along c.", "Up to 9 eV, the mean ε₂, smoothed by 0.1 eV, has peaks of 7.3 at 3.4 eV, 5.4 at 3.9 eV, 3.2 at 4.7 eV and 9.4 at 6.0 eV.", "Light of 589 nm lies above the direct gap, so the index there is the real part of a complex one, which we haven't tested and which can change fast with the wavelength. The mean index rises by 0.1040 from 656 to 486 nm, for an Abbe number of 18.3, which doesn't count, since the crystal absorbs at or near those wavelengths.", "Sunlight (AM1.5G) offers 18.8 mA/cm² above the band gap of 1.83 eV, of which a film 500 nm thick on a mirror, with no reflection at its front, absorbs 18.2. With only the radiative loss of a perfect absorber with that gap, a film's efficiency would be 25.6%.", "Spin–orbit coupling, which is left out, narrows the least direct gap by 0.49 eV, and may move the onsets by as much. The absorption at 589 nm could then be much stronger. A solar cell's efficiency could be far from this one."]}, "run_times": {"this_property": ["HSE06 single point with band energies (8 atoms, 45 k-points, bands at 4 k-points): 33 s on 32 vCPUs (Intel Xeon).", "r²SCAN+rVV10 single point with independent-particle optics, 2 runs (8 atoms, 45 k-points): 56 s (1 k-point for the optics, 21 empty bands) and 5.3 min (69 empty bands, k·p interpolation between the k-points) on 4 vCPUs (Intel Xeon).", "Together these used 43 vCPU-minutes."]}}